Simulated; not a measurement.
{"formula": "NiGa2SnO6", "space_group": "R3", "property": "band gap", "method": {"name": "HSE06, without phonons or spin–orbit coupling, but for the values that name the coupling", "program": "dft", "known_error": "In our tests on 44 magnetic insulators of 3d metals, HSE06 missed the measured gap, mostly an edge of absorption, by 0.7 eV on average, and was usually too wide."}, "notes": ["Whether the gap is direct is judged in the zone of the magnetic cell, which is twice as large as the crystal's primitive cell and folds its bands.", "Excitations within a partly filled d shell can absorb light far below this gap.", "That is with the moments along c, and is only an estimate, since a magnet's band edges may be other states in the two methods.", "The remaining notes are on the crystal's structure and ground state.", "r²SCAN+U can choose the wrong magnetic order, or give one to a crystal that really has none."], "structure": {"cell": {"a": 5.116, "c": 13.731}, "sites": [["Ni", "3a", 0, 0, 0], ["Ga", "3a", 0, 0, 0.2107], ["Ga", "3a", 0, 0, 0.7065], ["Sn", "3a", 0, 0, 0.4978], ["O", "9b", 0.0384, 0.3548, 0.7702], ["O", "9b", 0.0421, 0.6845, 0.2697]], "relaxed_in": "r²SCAN+U (U = 2.4 eV on Ni)", "starting_structure": "a calculated one from the Alexandria database"}, "values": {"band_gap_eV": 3.52, "gap_type": "direct", "least_direct_gap_eV": 3.52, "band_gap_with_spin_orbit_eV": 3.51, "sizes_of_the_largest_moments_within_atomic_spheres_μB": {"Ni": 1.72}}, "ground_state": {"method": "r²SCAN+U", "program": "dft", "energy_above_hull_meV_per_atom": 76, "band_gap_eV": 2.51, "band_gap_with_spin_orbit_eV": 2.51, "magnetic_order": "antiferromagnetic"}, "notes_on_the_results": {"notes": ["The gap with spin–orbit coupling is HSE06's, less the 0.01 eV that the coupling takes from the gap in r²SCAN+U on this structure."]}, "run_times": {"this_property": ["HSE06 single point with band energies (20 atoms, 32 k-points, bands at 2 k-points, spin-polarised): 87 s on 16 vCPUs (AMD EPYC)."]}}